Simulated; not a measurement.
{"material": "CuZn(110) on Mg-ended MgB₂(0001) (aluminium diboride structure)", "family": "metal films on borides", "design": {"metal": "CuZn(110)", "substrate": "MgB2(0001):Mg"}, "interface": "CuZn(110) on Mg-ended MgB₂(0001) (aluminium diboride structure)", "metal_structure": "caesium chloride", "model": "A clean film on a clean face, at 0 K. It is strained to a common cell with at least six of its atoms to a layer, and never to a smaller one or a multiple of that, even where the two lattices match, so it usually meets the face at many different sites. The work of adhesion is the work to part them, or twice the metal's surface energy if that is less. The contact angle follows from it by the Young–Dupré equation.", "method": "r²SCAN+rVV10 with PAW at 450 eV, in the DFT code. The learned potential PET-MAD searched for the face's reconstruction and the film's placing, and DFT relaxed the lowest that it found, with the ceramic's lower half held and the film's outer layers rigid. There is no dipole correction. Each material's crystal and surface energy, and an insulator's band edges, were calculated once beforehand, and aren't among this design's timed runs.", "check_against_measurements": {"summary": "The work of adhesion was compared with published wetting, mostly read at second hand (Samsonov 1973, Passerone 2006 and 2007, and others). Nearly all is of liquid drops, whose works were divided by 0.78, the median ratio of the liquids' measured tensions to the calculated surface energies. On 18 pairs, changes were 1.21 J/m² off, against 1.36 for predicting none. All 18 were calculated to wet fully, though 13 were measured at over 90°, perhaps on oxidised faces. Each value is then twice the metal's surface energy, whatever the substrate. With one disputed pair, Cu on TiB₂, the method is no better than predicting no change. The height is unchecked. Those pairs are all on TiB₂, ZrB₂ and HfB₂, so the other borides are unchecked, as are films of Sb, Bi and compounds.", "properties": {"work of adhesion": {"bar": "missed, with an error in a change of 1.21 J/m² where at most 0.45 was allowed, and 55% of signs right where 80% were needed", "least_change_taken_as_resolved": "1.3 J/m²"}}}, "known_limit": "The work to part is the strained film's, while the metal's surface energy is the unstrained one. The contact angle, the cap on the work of adhesion and any interface energy therefore mix the two, and may be biased where the strain changes the film's area by over 5%, as it does in this cell. The size of that bias wasn't calculated.", "warnings": ["This face's ending names its highest atoms, or an ionic crystal's highest cation, which needn't make up its whole outer plane.", "The film is perfectly ordered, and none of its elements is let gather at a face. Its contact angle is only formal."], "work_of_adhesion_J_per_m2": 2.48, "work_to_part_J_per_m2": 2.48, "work_to_part_before_sides_relax_J_per_m2": 2.59, "work_to_part_by_PET_MAD_J_per_m2": 2.16, "given_back_as_sides_relax_J_per_m2": {"film": 0.1, "ceramic": 0.01}, "contact_angle_degrees": 58, "metal_surface_energy_J_per_m2": 1.61, "ceramic_surface_energy_mean_of_both_faces_J_per_m2": 2.31, "first_layer_above_highest_ceramic_atom_angstrom": 2.29, "first_layer_to_nearest_ceramic_atom": {"Cu–Mg": {"least_angstrom": 2.58, "mean_angstrom": 2.67, "film_atoms": 7, "film_atoms_near_the_least": 7, "near_means_within_angstrom": 0.35}, "Cu–B": {"least_angstrom": 3.92, "mean_angstrom": 4.02, "film_atoms": 7, "film_atoms_near_the_least": 7, "near_means_within_angstrom": 0.35}, "Zn–Mg": {"least_angstrom": 2.63, "mean_angstrom": 2.73, "film_atoms": 7, "film_atoms_near_the_least": 7, "near_means_within_angstrom": 0.35}, "Zn–B": {"least_angstrom": 3.94, "mean_angstrom": 4.12, "film_atoms": 7, "film_atoms_near_the_least": 5, "near_means_within_angstrom": 0.35}}, "in_the_top_angstrom_of_a_cell_of_the_bare_face": "1 Mg", "area_angstrom2": 89.6, "film_principal_strains": [0.0692, 0.0027], "angle_as_laid_between_film_shortest_in_plane_bond_and_face_shortest_repeat_degrees": 17.5, "k_mesh": [5, 2, 1], "crystals": ["MgB₂ is indexed in P6/mmm, with a = 3.067 Å, c = 3.504 Å, as DFT relaxed it. It started from the Crystallography Open Database's entry 1000026, which PET-MAD relaxed first.", "CuZn is indexed in Pm-3m, with a = 2.906 Å, as DFT relaxed it. It started from the Crystallography Open Database's entry 9008814, which PET-MAD relaxed first."], "structure_relaxed_by_PET_MAD": {"cell_angstrom": [[4.601, -2.657, 0.0], [6.135, 15.939, 0.0], [0.0, 0.0, 28.013]], "elements": ["Mg", "Mg", "Mg", "Mg", "Mg", "Mg", "Mg", "Mg", "Mg", "Mg", "Mg", "B", "B", "B", "B", "B", "B", "B", "B", "B", "B", "B", "B", "B", "B", "B", "B", "B", "B", "B", "B", "B", "B", "Mg", "Mg", "Mg", "Mg", "Mg", "Mg", "Mg", "Mg", "Mg", "Mg", "Mg", "B", "B", "B", "B", "B", "B", "B", "B", "B", "B", "B", "B", "B", "B", "B", "B", "B", "B", "B", "B", "B", "B", "Mg", "Mg", "Mg", "Mg", "Mg", "Mg", "Mg", "Mg", "Mg", "Mg", "Mg", "B", "B", "B", "B", "B", "B", "B", "B", "B", "B", "B", "B", "B", "B", "B", "B", "B", "B", "B", "B", "B", "B", "Zn", "Zn", "Zn", "Zn", "Zn", "Zn", "Zn", "Cu", "Cu", "Cu", "Cu", "Cu", "Cu", "Cu", "Zn", "Zn", "Zn", "Zn", "Zn", "Zn", "Zn", "Cu", "Cu", "Cu", "Cu", "Cu", "Cu", "Cu", "Zn", "Zn", "Zn", "Zn", "Zn", "Zn", "Zn", "Cu", "Cu", "Cu", "Cu", "Cu", "Cu", "Cu", "Zn", "Zn", "Zn", "Zn", "Zn", "Zn", "Zn", "Cu", "Cu", "Cu", "Cu", "Cu", "Cu", "Cu"], "positions_angstrom": [[7.67, 13.28, 14.196], [6.136, 10.665, 14.086], [9.139, 10.622, 14.096], [4.609, 7.931, 14.073], [7.686, 7.93, 14.095], [3.05, 5.287, 14.16], [6.156, 5.337, 14.153], [1.519, 2.694, 14.099], [4.591, 2.686, 14.074], [6.2, 15.932, 14.094], [3.063, -0.053, 14.087], [4.597, 11.509, 12.438], [7.67, 6.188, 12.428], [6.139, 8.853, 12.453], [6.137, 3.547, 12.456], [4.599, 6.187, 12.445], [4.596, 0.886, 12.441], [3.063, 3.547, 12.441], [9.206, 14.153, 12.453], [1.542, 0.884, 12.438], [7.664, 11.518, 12.438], [6.134, 14.161, 12.468], [6.131, 12.406, 12.453], [4.604, 9.734, 12.433], [7.66, 9.736, 12.436], [3.064, 7.073, 12.454], [6.138, 7.074, 12.437], [6.132, 1.776, 12.431], [4.602, 4.434, 12.447], [4.605, -0.888, 12.44], [3.062, 1.768, 12.458], [9.203, 12.397, 12.468], [1.537, -0.899, 12.435], [7.668, 13.283, 10.702], [6.133, 10.629, 10.699], [9.201, 10.63, 10.702], [4.602, 7.968, 10.699], [7.668, 7.97, 10.697], [3.066, 5.316, 10.699], [6.134, 5.311, 10.699], [1.532, 2.658, 10.699], [4.598, 2.659, 10.701], [-0.0, -0.002, 10.702], [3.067, -0.0, 10.7], [4.601, 11.512, 8.992], [7.669, 6.199, 8.992], [6.135, 8.855, 8.992], [6.135, 3.542, 8.992], [4.601, 6.199, 8.992], [4.601, 0.886, 8.992], [3.068, 3.542, 8.992], [3.068, -1.771, 8.992], [1.534, 0.886, 8.992], [7.669, 11.512, 8.992], [6.135, 14.168, 8.992], [6.135, 12.397, 8.992], [4.601, 9.741, 8.992], [7.669, 9.741, 8.992], [3.067, 7.084, 8.992], [6.135, 7.084, 8.992], [6.135, 1.771, 8.992], [4.601, 4.428, 8.992], [4.601, -0.886, 8.992], [3.067, 1.771, 8.992], [9.202, 12.397, 8.992], [1.534, -0.886, 8.992], [7.675, 13.282, 7.206], [6.141, 10.625, 7.206], [9.208, 10.625, 7.206], [4.607, 7.968, 7.206], [7.675, 7.968, 7.206], [3.073, 5.312, 7.206], [6.141, 5.312, 7.206], [1.54, 2.655, 7.206], [4.607, 2.655, 7.206], [0.006, -0.001, 7.206], [3.073, -0.001, 7.206], [4.603, 11.507, 5.5], [7.671, 6.194, 5.5], [6.137, 8.85, 5.5], [6.137, 3.537, 5.5], [4.603, 6.194, 5.5], [4.603, 0.88, 5.5], [3.069, 3.537, 5.5], [9.204, 14.163, 5.5], [1.536, 0.88, 5.5], [7.671, 11.507, 5.5], [6.137, 14.163, 5.5], [6.15, 12.4, 5.5], [4.616, 9.744, 5.5], [7.684, 9.744, 5.5], [3.082, 7.087, 5.5], [6.15, 7.087, 5.5], [6.15, 1.774, 5.5], [4.616, 4.431, 5.5], [4.616, -0.882, 5.5], [3.082, 1.774, 5.5], [9.217, 12.4, 5.5], [1.548, -0.882, 5.5], [3.101, 3.317, 16.381], [3.326, 0.699, 16.597], [6.948, 4.025, 16.498], [5.947, 9.985, 16.619], [6.122, 7.358, 16.377], [5.782, 13.128, 16.474], [9.603, 13.494, 16.474], [5.536, 1.951, 16.365], [0.865, 1.823, 16.481], [4.627, 5.323, 16.476], [8.382, 8.846, 16.467], [3.714, 8.782, 16.345], [7.912, 11.564, 16.371], [7.477, 15.054, 16.364], [5.012, 3.669, 18.374], [5.302, 0.768, 18.496], [4.263, 7.019, 18.365], [8.124, 10.292, 18.49], [3.987, 9.907, 18.5], [7.703, 13.312, 18.363], [7.294, 16.324, 18.492], [2.97, 2.15, 18.568], [9.597, 14.983, 18.485], [2.725, 4.982, 18.36], [6.324, 8.517, 18.567], [6.55, 5.704, 18.36], [5.816, 11.64, 18.49], [10.005, 11.982, 18.47], [2.791, 3.632, 20.458], [3.229, 0.596, 20.458], [6.954, 4.012, 20.458], [6.077, 10.084, 20.458], [6.516, 7.048, 20.458], [5.639, 13.12, 20.458], [9.802, 13.5, 20.458], [5.091, 2.304, 20.458], [0.928, 1.924, 20.458], [4.653, 5.34, 20.458], [8.378, 8.756, 20.458], [4.215, 8.376, 20.458], [7.94, 11.792, 20.458], [7.502, 14.828, 20.458], [4.872, 3.822, 22.512], [5.31, 0.786, 22.512], [4.434, 6.858, 22.512], [8.159, 10.274, 22.512], [3.996, 9.894, 22.512], [7.721, 13.31, 22.512], [7.282, 16.346, 22.512], [3.01, 2.114, 22.513], [9.583, 15.017, 22.513], [2.572, 5.15, 22.513], [6.297, 8.566, 22.513], [6.735, 5.53, 22.513], [5.858, 11.602, 22.513], [10.021, 11.981, 22.513]]}, "structure_relaxed_by_DFT": {"cell_angstrom": [[4.601, -2.657, 0.0], [6.135, 15.939, 0.0], [0.0, 0.0, 28.013]], "elements": ["Mg", "Mg", "Mg", "Mg", "Mg", "Mg", "Mg", "Mg", "Mg", "Mg", "Mg", "B", "B", "B", "B", "B", "B", "B", "B", "B", "B", "B", "B", "B", "B", "B", "B", "B", "B", "B", "B", "B", "B", "Mg", "Mg", "Mg", "Mg", "Mg", "Mg", "Mg", "Mg", "Mg", "Mg", "Mg", "B", "B", "B", "B", "B", "B", "B", "B", "B", "B", "B", "B", "B", "B", "B", "B", "B", "B", "B", "B", "B", "B", "Mg", "Mg", "Mg", "Mg", "Mg", "Mg", "Mg", "Mg", "Mg", "Mg", "Mg", "B", "B", "B", "B", "B", "B", "B", "B", "B", "B", "B", "B", "B", "B", "B", "B", "B", "B", "B", "B", "B", "B", "Zn", "Zn", "Zn", "Zn", "Zn", "Zn", "Zn", "Cu", "Cu", "Cu", "Cu", "Cu", "Cu", "Cu", "Zn", "Zn", "Zn", "Zn", "Zn", "Zn", "Zn", "Cu", "Cu", "Cu", "Cu", "Cu", "Cu", "Cu", "Zn", "Zn", "Zn", "Zn", "Zn", "Zn", "Zn", "Cu", "Cu", "Cu", "Cu", "Cu", "Cu", "Cu", "Zn", "Zn", "Zn", "Zn", "Zn", "Zn", "Zn", "Cu", "Cu", "Cu", "Cu", "Cu", "Cu", "Cu"], "positions_angstrom": [[7.674, 13.286, 14.196], [6.147, 10.676, 14.123], [9.163, 10.632, 14.12], [4.613, 7.946, 14.119], [7.681, 7.947, 14.134], [3.054, 5.292, 14.182], [6.154, 5.337, 14.179], [1.53, 2.684, 14.138], [4.595, 2.676, 14.114], [6.179, 15.93, 14.116], [3.057, -0.047, 14.123], [4.602, 11.514, 12.488], [7.677, 6.198, 12.486], [6.139, 8.862, 12.477], [6.137, 3.546, 12.483], [4.604, 6.198, 12.486], [4.602, 0.885, 12.482], [3.071, 3.543, 12.487], [9.208, 14.162, 12.474], [1.541, 0.887, 12.478], [7.671, 11.517, 12.48], [6.137, 14.166, 12.47], [6.135, 12.405, 12.474], [4.606, 9.741, 12.484], [7.665, 9.742, 12.48], [3.07, 7.082, 12.485], [6.137, 7.084, 12.487], [6.132, 1.773, 12.486], [4.604, 4.429, 12.486], [4.606, -0.886, 12.489], [3.068, 1.766, 12.477], [9.205, 12.4, 12.47], [1.536, -0.889, 12.48], [7.67, 13.284, 10.727], [6.136, 10.627, 10.726], [9.2, 10.624, 10.725], [4.602, 7.971, 10.729], [7.671, 7.969, 10.729], [3.068, 5.312, 10.731], [6.138, 5.316, 10.731], [1.535, 2.658, 10.729], [4.603, 2.656, 10.728], [0.005, 0.003, 10.725], [3.069, -0.001, 10.726], [4.601, 11.512, 8.992], [7.669, 6.199, 8.992], [6.135, 8.855, 8.992], [6.135, 3.542, 8.992], [4.601, 6.199, 8.992], [4.601, 0.886, 8.992], [3.068, 3.542, 8.992], [3.068, -1.771, 8.992], [1.534, 0.886, 8.992], [7.669, 11.512, 8.992], [6.135, 14.168, 8.992], [6.135, 12.397, 8.992], [4.601, 9.741, 8.992], [7.669, 9.741, 8.992], [3.067, 7.084, 8.992], [6.135, 7.084, 8.992], [6.135, 1.771, 8.992], [4.601, 4.428, 8.992], [4.601, -0.886, 8.992], [3.067, 1.771, 8.992], [9.202, 12.397, 8.992], [1.534, -0.886, 8.992], [7.675, 13.282, 7.206], [6.141, 10.625, 7.206], [9.208, 10.625, 7.206], [4.607, 7.968, 7.206], [7.675, 7.968, 7.206], [3.073, 5.312, 7.206], [6.141, 5.312, 7.206], [1.54, 2.655, 7.206], [4.607, 2.655, 7.206], [0.006, -0.001, 7.206], [3.073, -0.001, 7.206], [4.603, 11.507, 5.5], [7.671, 6.194, 5.5], [6.137, 8.85, 5.5], [6.137, 3.537, 5.5], [4.603, 6.194, 5.5], [4.603, 0.88, 5.5], [3.069, 3.537, 5.5], [9.204, 14.163, 5.5], [1.536, 0.88, 5.5], [7.671, 11.507, 5.5], [6.137, 14.163, 5.5], [6.15, 12.4, 5.5], [4.616, 9.744, 5.5], [7.684, 9.744, 5.5], [3.082, 7.087, 5.5], [6.15, 7.087, 5.5], [6.15, 1.774, 5.5], [4.616, 4.431, 5.5], [4.616, -0.882, 5.5], [3.082, 1.774, 5.5], [9.217, 12.4, 5.5], [1.548, -0.882, 5.5], [3.118, 3.331, 16.421], [3.326, 0.673, 16.646], [6.939, 4.016, 16.538], [5.951, 10.003, 16.657], [6.136, 7.345, 16.419], [5.792, 13.068, 16.502], [9.598, 13.562, 16.502], [5.543, 1.934, 16.399], [0.904, 1.844, 16.54], [4.628, 5.338, 16.509], [8.364, 8.826, 16.522], [3.723, 8.761, 16.399], [7.955, 11.56, 16.399], [7.436, 15.064, 16.389], [4.993, 3.686, 18.41], [5.276, 0.778, 18.535], [4.28, 6.995, 18.411], [8.132, 10.293, 18.521], [4.009, 9.903, 18.537], [7.705, 13.315, 18.391], [7.291, 16.314, 18.525], [2.945, 2.156, 18.582], [9.593, 14.976, 18.534], [2.696, 4.992, 18.405], [6.335, 8.515, 18.583], [6.576, 5.693, 18.403], [5.834, 11.642, 18.532], [10.003, 11.985, 18.452], [2.787, 3.632, 20.463], [3.225, 0.596, 20.463], [6.95, 4.011, 20.463], [6.074, 10.084, 20.463], [6.512, 7.048, 20.463], [5.635, 13.12, 20.463], [9.798, 13.499, 20.463], [5.088, 2.304, 20.463], [0.925, 1.924, 20.463], [4.649, 5.34, 20.463], [8.374, 8.755, 20.463], [4.211, 8.376, 20.463], [7.936, 11.791, 20.463], [7.498, 14.827, 20.463], [4.868, 3.822, 22.518], [5.307, 0.786, 22.518], [4.43, 6.858, 22.518], [8.155, 10.273, 22.518], [3.992, 9.894, 22.518], [7.717, 13.309, 22.518], [7.279, 16.345, 22.518], [3.006, 2.114, 22.518], [9.579, 15.017, 22.518], [2.568, 5.15, 22.518], [6.293, 8.565, 22.518], [6.731, 5.529, 22.518], [5.854, 11.602, 22.518], [10.018, 11.981, 22.518]]}, "run_times": ["search of a film's placings with PET-MAD (155 atoms): 54 s on 16 vCPUs (AMD EPYC).", "r²SCAN+rVV10 relaxation of a slab, 5 runs (56 to 155 atoms): 102 to 582 s each on 16 vCPUs (Intel Xeon)."]}